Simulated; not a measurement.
{"material": "amorphous La₀.₇Lu₀.₃O₁.₅ on 4H-SiC", "family": "amorphous insulators on GaN and silicon carbide", "design": {"channel": "4H-SiC", "host": "La", "guest": "Lu", "share": 0.3, "nitrogen": 0}, "what": "one cell of amorphous La₀.₇Lu₀.₃O₁.₅", "formula": "La25Lu11O54", "method": "Quenched from the melt with the learned potential PET-MAD, which also gave the vibrations, and relaxed with its cell in r²SCAN (our DFT code). The gap with vibrations is from one snapshot, so its difference from the gap at rest is noisy. A gap is at Γ. It passes over one filled level for every 20 anions, and up to as many empty ones that are spread over fewer than ten atoms. The optical permittivity is from r²SCAN in VASP.", "check_against_measurements": {"summary": "Barriers for holes were compared with 18 photoemission values from three groups, mostly of simple oxides on GaN. A change of insulator within one group's values was 0.63 eV off, against 1.03 eV for predicting no change, but among the metal oxides alone it was hardly better than predicting no change. Barriers for electrons failed the same check (1.6 eV off, no better than no change), and oxynitrides, the interface's own dipole and the other properties are unchecked.", "properties": {"barrier for holes": {"bar": "missed, with an error in a change of 0.63 eV, where 0.5 was allowed and predicting no change gives 1.03", "least_change_taken_as_resolved": "0.65 eV"}}, "failed": {"barrier for electrons": "an error in a change of 1.63 eV, against a bar of 0.50 and 1.60 for predicting no change"}}, "known_limit": "Against 12 measured cases on GaN and SiC, ten of this method's conduction edges were within about 0.8 eV, as often high as low. MgO's was about 3 eV too low, and that of an oxide of Al and Ti 1.5 eV too high. So a change in the barrier for electrons between insulators was no better than predicting none.", "caveats": ["By our own rule, a cell is partly crystallised if its cations' strongest Bragg peak is over half a perfect crystal's. Glassy ones have 0.15 to 0.4 of it, and some lie between.", "The hybrid's gaps of these glasses can miss those of real films by about 2 eV either way. Silica's is 9.9 eV against a measured 8.9 (Afanas'ev and Stesmans, 2000), and MgO's barriers on GaN are 2.3 eV for holes and 0.1 for electrons, against a measured 1.2 and 2.8 (Supardan and colleagues, 2019)."], "quench_ps": 13.8, "partly_crystallised": true, "density_g_cm3": 6.936, "optical_permittivity_zz": 4.046, "gap_ev": {"r2scan": 3.473, "hse06": 4.516, "dielectric_dependent_pbe0": 5.229, "dielectric_dependent_pbe0_with_vibrations": 5.1}, "cations": {"La": {"anions_around": 6.32, "median_bond_angstrom": 2.464}, "Lu": {"anions_around": 5.727, "median_bond_angstrom": 2.216}}, "largest_force_left_ev_angstrom": 0.201, "structure_from_learned_potential": {"lattice_angstrom": [[11.415, 0.0, 0.0], [0.0, 11.415, 0.0], [0.0, 0.0, 11.415]], "sites_fractional": [["La", 0.5863, 0.437, 0.5485], ["Lu", 0.8372, 0.0192, 0.2688], ["Lu", 0.805, 0.4676, 0.0719], ["La", 0.8915, 0.5182, 0.6121], ["O", 0.1538, 0.4538, 0.4272], ["La", 0.4342, 0.7265, 0.3318], ["Lu", 0.4522, 0.9781, 0.0245], ["La", 0.1017, 0.3079, 0.5783], ["O", 0.4756, 0.5507, 0.7751], ["La", 0.1612, 0.6474, 0.5182], ["O", 0.7773, 0.3717, 0.5048], ["O", 0.6621, 0.3553, 0.1301], ["La", 0.3533, 0.9369, 0.5383], ["Lu", 0.2762, 0.8586, 0.789], ["O", 0.9322, 0.3224, 0.6972], ["O", 0.0051, 0.0869, 0.6406], ["O", 0.7842, 0.8192, 0.9278], ["La", 0.804, 0.1847, 0.6291], ["O", 0.6059, 0.06, 0.9352], ["O", 0.4562, 0.8623, 0.7327], ["La", 0.3261, 0.3236, 0.3931], ["O", 0.3521, 0.7158, 0.5399], ["La", 0.202, 0.8674, 0.1757], ["O", 0.672, 0.7544, 0.7098], ["O", 0.5541, 0.3572, 0.3616], ["Lu", 0.5245, 0.4667, 0.205], ["Lu", 0.6417, 0.9077, 0.8229], ["O", 0.798, 0.8582, 0.178], ["La", 0.7662, 0.3084, 0.3146], ["Lu", 0.9166, 0.9102, 0.0256], ["O", 0.8719, 0.9142, 0.4251], ["La", 0.132, 0.0894, 0.8281], ["O", 0.7208, 0.5078, 0.718], ["La", 0.1924, 0.5297, 0.2098], ["O", 0.7856, 0.3054, 0.935], ["O", 0.4209, 0.4553, 0.0545], ["Lu", 0.6846, 0.7355, 0.0914], ["La", 0.055, 0.2091, 0.207], ["O", 0.2818, 0.9461, 0.955], ["La", 0.0689, 0.0116, 0.4467], ["O", 0.6654, 0.5773, 0.9746], ["O", 0.1081, 0.509, 0.6665], ["O", 0.1764, 0.2795, 0.7658], ["O", 0.4343, 0.1424, 0.1195], ["O", 0.4178, 0.132, 0.4803], ["O", 0.5465, 0.6511, 0.1853], ["O", 0.6832, 0.1233, 0.243], ["O", 0.935, 0.6857, 0.7491], ["O", 0.3713, 0.5215, 0.3105], ["O", 0.1582, 0.4727, 0.9572], ["La", 0.4976, 0.0629, 0.3025], ["La", 0.2826, 0.4658, 0.7758], ["O", 0.9044, 0.1663, 0.3727], ["Lu", 0.7066, 0.1743, 0.0474], ["O", 0.2292, 0.3237, 0.2059], ["O", 0.5862, 0.642, 0.4987], ["O", 0.2883, 0.69, 0.1286], ["O", 0.4292, 0.9023, 0.1922], ["O", 0.5462, 0.8172, 0.9746], ["O", 0.1266, 0.6964, 0.3201], ["O", 0.5404, 0.8917, 0.4295], ["La", 0.9966, 0.3478, 0.8961], ["O", 0.9084, 0.5324, 0.9287], ["O", 0.6186, 0.2699, 0.6829], ["O", 0.2659, 0.6823, 0.8403], ["O", 0.1488, 0.8504, 0.6288], ["O", 0.1137, 0.1989, 0.0035], ["O", 0.0285, 0.9107, 0.8681], ["O", 0.8933, 0.6787, 0.4889], ["O", 0.9255, 0.3607, 0.1726], ["La", 0.3156, 0.2797, 0.0263], ["La", 0.0691, 0.6603, 0.9146], ["O", 0.8645, 0.0836, 0.0825], ["O", 0.7995, 0.6092, 0.1888], ["O", 0.1576, 0.1869, 0.4161], ["La", 0.4249, 0.6502, 0.9855], ["La", 0.9262, 0.7285, 0.2889], ["La", 0.9461, 0.8761, 0.6867], ["Lu", 0.4972, 0.6914, 0.6606], ["La", 0.7124, 0.8133, 0.5125], ["O", 0.4202, 0.3086, 0.8493], ["O", 0.7542, 0.9824, 0.6821], ["O", 0.2513, 0.9184, 0.372], ["O", 0.2897, 0.0408, 0.7132], ["La", 0.4273, 0.1941, 0.684], ["O", 0.0321, 0.9877, 0.2348], ["O", 0.3648, 0.3683, 0.5932], ["Lu", 0.771, 0.6477, 0.8334], ["La", 0.6066, 0.3976, 0.8606], ["O", 0.0285, 0.7692, 0.0864]]}, "structure_after_r2scan": {"lattice_angstrom": [[12.234, -0.416, -0.424], [-0.416, 10.949, 0.132], [-0.424, 0.132, 11.221]], "sites_fractional": [["La", 0.5818, 0.425, 0.5417], ["Lu", 0.858, 0.0102, 0.2896], ["Lu", 0.8154, 0.4586, 0.0516], ["La", 0.8889, 0.5019, 0.6431], ["O", 0.1761, 0.4602, 0.4216], ["La", 0.4381, 0.6943, 0.3259], ["Lu", 0.4475, 0.9901, 0.0137], ["La", 0.0601, 0.2861, 0.5524], ["O", 0.4578, 0.5699, 0.82], ["La", 0.1475, 0.6385, 0.4948], ["O", 0.7675, 0.3399, 0.5454], ["O", 0.6699, 0.3411, 0.096], ["La", 0.3918, 0.9445, 0.5009], ["Lu", 0.2901, 0.8527, 0.7493], ["O", 0.9444, 0.3114, 0.7206], ["O", 0.025, 0.0809, 0.6179], ["O", 0.7757, 0.8386, 0.9209], ["La", 0.7579, 0.2177, 0.7235], ["O", 0.6137, 0.0727, 0.9411], ["O", 0.4739, 0.8872, 0.6995], ["La", 0.3202, 0.3352, 0.3996], ["O", 0.3178, 0.7101, 0.6104], ["La", 0.1864, 0.8385, 0.186], ["O", 0.6565, 0.7629, 0.7163], ["O", 0.6188, 0.335, 0.3489], ["Lu", 0.583, 0.4712, 0.2042], ["Lu", 0.6286, 0.9213, 0.8198], ["O", 0.8139, 0.8424, 0.1764], ["La", 0.8118, 0.3392, 0.347], ["Lu", 0.9182, 0.9237, 0.0211], ["O", 0.8582, 0.8729, 0.4441], ["La", 0.141, 0.0782, 0.8122], ["O", 0.6966, 0.5063, 0.7182], ["La", 0.1319, 0.5076, 0.1854], ["O", 0.8026, 0.2934, 0.9252], ["O", 0.4573, 0.4556, 0.0614], ["Lu", 0.6769, 0.7542, 0.0727], ["La", 0.0643, 0.1862, 0.2096], ["O", 0.3253, 0.0083, 0.8736], ["La", 0.1099, 0.9865, 0.4719], ["O", 0.6905, 0.5864, 0.9845], ["O", 0.0967, 0.5406, 0.6731], ["O", 0.1923, 0.2686, 0.7089], ["O", 0.4371, 0.1425, 0.129], ["O", 0.4335, 0.1584, 0.4698], ["O", 0.5618, 0.6703, 0.1896], ["O", 0.7218, 0.1204, 0.2528], ["O", 0.9009, 0.7092, 0.7145], ["O", 0.4571, 0.488, 0.3393], ["O", 0.1686, 0.4635, 0.9575], ["La", 0.5463, 0.135, 0.3053], ["La", 0.2747, 0.4748, 0.7597], ["O", 0.9365, 0.1839, 0.3694], ["Lu", 0.7311, 0.1687, 0.0562], ["O", 0.2237, 0.33, 0.2091], ["O", 0.5569, 0.664, 0.5077], ["O", 0.2801, 0.6419, 0.1873], ["O", 0.3715, 0.8621, 0.1299], ["O", 0.5404, 0.8263, 0.968], ["O", 0.0692, 0.6797, 0.2878], ["O", 0.5487, 0.922, 0.3939], ["La", 0.0079, 0.329, 0.9184], ["O", 0.9111, 0.5395, 0.9083], ["O", 0.5775, 0.2719, 0.7096], ["O", 0.265, 0.7011, 0.8679], ["O", 0.1117, 0.8593, 0.7352], ["O", 0.1346, 0.1819, 0.0023], ["O", 0.9575, 0.0246, 0.8604], ["O", 0.9308, 0.5204, 0.447], ["O", 0.9624, 0.3766, 0.1389], ["La", 0.3165, 0.2876, 0.0423], ["La", 0.0702, 0.6785, 0.8593], ["O", 0.8882, 0.0908, 0.1062], ["O", 0.7738, 0.5358, 0.2265], ["O", 0.1676, 0.1766, 0.4161], ["La", 0.3984, 0.6609, 0.0166], ["La", 0.8889, 0.6902, 0.3162], ["La", 0.909, 0.9222, 0.6923], ["Lu", 0.4883, 0.6886, 0.676], ["La", 0.6787, 0.8457, 0.5215], ["O", 0.3881, 0.3146, 0.8563], ["O", 0.7275, 0.0073, 0.6733], ["O", 0.2435, 0.8501, 0.3943], ["O", 0.2676, 0.0128, 0.6213], ["La", 0.3927, 0.195, 0.6906], ["O", 0.0415, 0.973, 0.2623], ["O", 0.3917, 0.3976, 0.598], ["Lu", 0.767, 0.6562, 0.8253], ["La", 0.5663, 0.4099, 0.8869], ["O", 0.0507, 0.807, 0.0234]]}, "run_times": ["r²SCAN and HSE06 on the channel's crystal in our DFT code (8 atoms): 8 s on 16 vCPUs (Intel Xeon).", "melt, quench and vibrations of the glass with PET-MAD, 6 runs (90 atoms): 1,186 to 3,933 s each on 4 vCPUs (AMD EPYC).", "r²SCAN relaxation of the glass in our DFT code, 6 runs (90 atoms): 345 to 924 s each on 16 vCPUs (AMD EPYC, Intel Xeon).", "levels of the glass in our DFT code, once with HSE06 and twice with dielectric-dependent PBE0, 6 runs (90 atoms): 463 to 1,477 s each on 16 vCPUs (Intel Xeon).", "melt and quench of the insulator on the channel with PET-MAD, 10 runs (265 atoms): 1,082 to 1,375 s each on 16 vCPUs (AMD EPYC).", "r²SCAN relaxation of the stack in our DFT code, 10 runs (361 atoms): 305 to 690 s each on 16 vCPUs (Intel Xeon)."]}